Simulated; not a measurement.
{"formula": "Ba3CaRu2O9", "space_group": "P6_3/mmc", "property": "surface energy and band edges", "of": {"face": "(1 0 -1 0)", "termination": "half a plane of Ba2Ca2, with O at 0.16 Å beneath it as cut"}, "method": {"name": "r²SCAN on a slab, with HSE06 for the band edges that are marked so", "program": "dft", "known_error": "Magnets with a gap are untested, and on ten faces of other crystals ionisation energies were on average 0.8 eV too low in r²SCAN and 0.4 eV off in HSE06, and up to 1.7 and 1.1 too low."}, "notes": ["The slab was started in the crystal's magnetic order, and no other was tried at the face.", "The band edges are the crystal's own, and leave out the face's states in the gap.", "The moments are sizes, for each element's outermost atoms, however deep those lie. Each is within a sphere whose radius is about 0.4 of its atom's shortest bond, so a change in that bond at the face changes the value by that alone.", "The cut leaves half of one plane on each side, and a face that ends in a whole plane can have very different values.", "The cut breaks 23.2 Ba–O (2.93 to 2.96 Å) and 7.0 Ca–O (2.24 Å) bonds per nm², for the two new faces together.", "The slab's atoms weren't shaken in DFT, so any distortion that orders the orbitals at the face may have been missed. In our tests with a U on six faces whose ions have a choice of orbitals, shaking lowered two surface energies, by 12 and 23%.", "The slab is bare and stoichiometric. A learned potential (PET-OMat) chose its cut and starting positions, from which r²SCAN relaxed it, with its middle held. A reconstruction may have been missed.", "The remaining notes are on the crystal's structure and ground state.", "r²SCAN can choose the wrong magnetic order, or give one to a crystal that really has none."], "caution": "The crystal's structure or ground state is in some doubt; see the notes after the results.", "values": {"surface_energy_J_per_m2": 1.03, "ionisation_energy_eV": 3.08, "electron_affinity_eV": 1.66, "ionisation_energy_hse06_eV": 4.0, "electron_affinity_hse06_eV": 1.26, "gap_at_face_eV": 1.04, "filled_surface_states_above_valence_top_eV": 0.22, "empty_surface_states_below_conduction_bottom_eV": 0.17, "tensile_surface_stress_averaged_over_directions_N_per_m": 0.9, "outer_atoms_move_out_from_slab_middle_A": {"Ba": -0.34, "Ca": -0.12}, "moment_within_spheres_of_topmost_atoms_μB": {"Ru": 1.42}, "their_moment_within_spheres_in_the_crystal_μB": {"Ru": 1.41}}, "structure": {"cell": {"a": 5.906, "c": 14.592}, "sites": [["Ba", "2b", 0, 0, 0.25], ["Ba", "4f", "1/3", "2/3", 0.0954], ["Ca", "2a", 0, 0, 0], ["Ru", "4f", "1/3", "2/3", 0.6585], ["O", "6h", 0.5155, 0.031, 0.25], ["O", "12k", 0.1779, 0.3558, 0.5896]], "relaxed_in": "r²SCAN", "starting_structure": "a measured one from the Crystallography Open Database", "slab": {"atoms": 90, "thickness_A": 15.3, "surface_cell": {"a": 5.91, "b": 14.59, "gamma": 90.0}}}, "ground_state": {"method": "r²SCAN", "program": "dft", "energy_above_hull_meV_per_atom": 0, "magnetic_order": "antiferromagnetic"}, "notes_on_the_results": {"notes": ["Another cut of this face gives 1.16 J/m².", "The remaining notes are on the crystal's structure and ground state.", "Without a U, the gap in r²SCAN of a compound with moments on an open d shell can be several times too narrow.", "The ground state leaves out spin–orbit coupling, which is strong on Ru, and can change or remove the moments, and with them the order and any gap."]}, "run_times": {"this_property": ["The learned potential PET-OMat, first guess at the structure, which DFT may not use (30 atoms): 12 s on 4 vCPUs (AMD EPYC).", "The learned potential PET-OMat, screening and relaxations of candidate slabs, 5 runs: from 63 s (at most 96 atoms, 1 face) to 17 min (at most 200 atoms, 9 faces) on 16 vCPUs, summing to 26 min.", "r²SCAN relaxation in a fixed cell, 8 runs (spin-polarised, cell with vacuum): from 90 s (60 atoms, 6 k-points, 6 steps) to 11 min (120 atoms, 3 k-points, 10 steps) on 16 vCPUs (Intel Xeon), summing to 42 min.", "r²SCAN relaxation in a fixed cell, 2 runs (14 k-points, spin-polarised, cell with vacuum): 14 min (120 atoms, 7 steps) and 22 min (180 atoms, 6 steps) on 32 vCPUs (Intel Xeon).", "r²SCAN single point, 4 runs (spin-polarised, cell with vacuum): from 17 min (120 atoms, 30 k-points) to 44 min (180 atoms, 30 k-points) on 32 vCPUs (Intel Xeon), summing to 2.1 h.", "r²SCAN single point, 20 runs (spin-polarised): from 42 s (60 atoms, 3 k-points, cell with vacuum) to 20 min (150 atoms, 8 k-points, cell with vacuum) on 16 vCPUs (Intel Xeon), summing to 1.7 h.", "r²SCAN single point, 3 runs (30 atoms, spin-polarised): from 75 s (32 k-points) to 3.9 min (40 k-points) on 4 vCPUs (Intel Xeon), summing to 8.1 min.", "HSE06 single point, 4 runs (spin-polarised): from 1.9 min (30 atoms, 32 k-points) to 14 min (60 atoms, 6 k-points, cell with vacuum) on 16 vCPUs (Intel Xeon), summing to 29 min.", "HSE06 single point (120 atoms, 4 k-points, spin-polarised, cell with vacuum): 8.3 min on 32 vCPUs (AMD EPYC).", "r²SCAN single point with band energies (30 atoms, 32 k-points, bands at 1 k-point, spin-polarised): 73 s on 4 vCPUs (Intel Xeon).", "r²SCAN single point with band energies, 3 runs (bands at 18 k-points, spin-polarised, cell with vacuum): from 6.4 min (90 atoms, 8 k-points) to 13 min (120 atoms, 15 k-points) on 16 vCPUs (Intel Xeon), summing to 28 min.", "Together these used 152 vCPU-hours.", "These runs were for 8 cuts of its faces together."]}}